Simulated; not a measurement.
{"formula": "Ag2AlSbSe4", "space_group": "P1", "property": "relaxed structure and formation energy", "method": {"name": "r²SCAN+rVV10", "program": "dft"}, "notes": ["The values with spin–orbit coupling rest on a further run, with no atom moved. All the others leave it out.", "The hull is built from a list of measured and predicted phases of these elements, in the same method. Most of those were relaxed by a learned potential and then loosely by DFT, which in a few left the potential's cell as it was.", "In our tests the cohesive energies of 22 transition metals missed by 0.4 eV per atom on average, and a compound carries its elements' errors in proportion.", "A label such as Ag1 counts that element's sites, in the structure's order.", "The formation energy is relative to fcc Ag, fcc Al, rhombohedral Sb and trigonal Se.", "Our list of phases has no other structure of this formula, so none was compared.", "r²SCAN+rVV10 puts Cu's and Ag's filled d levels too high, so such a compound's gap is typically 0.6 to 1.1 eV too narrow, and can close."], "caution": "Some of these results are doubtful; see the notes after them.", "structure": {"cell": {"a": 5.296, "b": 6.348, "c": 6.963, "alpha": 73.33, "beta": 66.5, "gamma": 91.36}, "sites": [["Ag", "1a", 0, 0, 0], ["Ag", "1a", 0.169, 0.7369, 0.5325], ["Al", "1a", 0.4588, 0.4712, 0.0587], ["Sb", "1a", 0.6204, 0.2241, 0.5496], ["Se", "1a", 0.1102, 0.1372, 0.2955], ["Se", "1a", 0.3749, 0.7735, 0.8175], ["Se", "1a", 0.631, 0.6264, 0.2638], ["Se", "1a", 0.8324, 0.3437, 0.7946]], "relaxed_in": "r²SCAN+rVV10", "before_relaxation": {"source": "a calculated one from the Alexandria database", "space_group": "P1", "cell": {"a": 5.607, "b": 6.492, "c": 6.985, "alpha": 72.65, "beta": 67.6, "gamma": 89.91}, "sites": [["Ag", "1a", 0, 0, 0], ["Ag", "1a", 0.2155, 0.6055, 0.5562], ["Al", "1a", 0.4556, 0.4841, 0.0135], ["Sb", "1a", 0.6766, 0.2219, 0.4751], ["Se", "1a", 0.1561, 0.1494, 0.2579], ["Se", "1a", 0.3583, 0.7909, 0.7867], ["Se", "1a", 0.6435, 0.6244, 0.2179], ["Se", "1a", 0.8029, 0.3227, 0.7759]]}}, "values": {"formation_energy_eV_per_atom": -0.385, "energy_above_hull_meV_per_atom": 86, "cohesive_energy_eV_per_atom": 3.35, "band_gap_eV": 0.96, "gap_is_direct": false, "least_direct_gap_eV": 1.24, "density_g_per_cm3": 5.56, "volume_Å3_per_atom": 25.39, "magnetic_order": "none", "formation_energy_with_spin_orbit_eV_per_atom": -0.381, "band_gap_with_spin_orbit_eV": 0.91, "least_direct_gap_with_spin_orbit_eV": 1.16, "dimensions_of_bonding": 3, "is_polar": true, "nearest_neighbours_Å": {"Al–Se": 2.34, "Ag–Se": 2.61, "Sb–Se": 2.64}, "neighbours": {"Ag1": "4 Se at 2.61 to 2.70 Å and 1 Sb at 3.41 Å [AgSe₄, with angles of 92 to 127°]", "Ag2": "4 Se (2 at 2.68 and 2 at 2.71 Å) [AgSe₄, with angles of 95 to 136°]", "Al": "4 Se (1 at 2.34, 1 at 2.38 and 2 at 2.45 Å) [AlSe₄ tetrahedron, angles 101 to 122°]", "Sb": "4 Se at 2.64 to 2.86 Å and 1 Ag at 3.41 Å [SbSe₄, with angles of 92 to 152°]", "Se1, Se2, Se3 and Se4": "1 Al at 2.34 to 2.45 Å, 1 Sb at 2.64 to 2.86 Å and 2 Ag at 2.61 to 2.71 Å"}, "shortest_distances_of_other_pairs_Å": {"Al–Sb": 3.77, "Ag–Ag": 3.88, "Ag–Al": 3.92}, "lowest_mixture_of_other_formulas": [{"formula": "AgAlSe2", "space_group": "I-42d", "share_of_atoms": 0.5, "formation_energy_eV_per_atom": -0.712, "structure_is_from": "the Materials Project"}, {"formula": "AgSbSe2", "space_group": "C2/c", "share_of_atoms": 0.5, "formation_energy_eV_per_atom": -0.231, "structure_is_by_analogy": true}], "energy_above_that_mixture_meV_per_atom": 86}, "notes_on_the_results": {"notes": ["DFT reaches this structure both by itself and after a learned potential has taken the relaxation's first steps. No distortion of lower symmetry was looked for, except any that an order of spins or orbitals brings, so the crystal may be unstable against one.", "The crystal's relaxation moved far from the starting structure.", "Through its 4 Se, each Ag shares corners with 4 Ag (Ag–Se–Ag 95 to 123°), 4 Al and 4 Sb. Through its 4 Se, Al shares corners with 8 Ag and 4 Sb. Through its 4 Se, Sb shares corners with 8 Ag and 4 Al.", "No moments survive from a start with parallel spins.", "The band gap is indirect, from a point near k = (0.29, 0.11, 0.26) to the zone-boundary point k = (0, 0, 0.5). The least direct gap lies at a point near k = (0.01, 0.01, 0.08). Here k is in the reciprocal axes of the conventional cell."], "on_the_method": {"known_error": "On compounds with a large volume per atom in our tests, it missed measured formation enthalpies by 0.06 eV per atom and volumes by 1.7% on average. Its competing phases and elements may have used any of our builds. Put on one zero, their energies agreed within 0.13 meV per atom in nine of ten, but about one magnetic run in fifty ended in another state."}}, "run_times": {"relaxation_and_ground_state": ["The learned potential PET-MAD, first guess at the structure, which DFT may not use (8 atoms): 14 s on 4 vCPUs (AMD EPYC).", "r²SCAN+rVV10 single point, 3 runs (8 atoms): from 11 s (36 k-points) to 26 s (48 k-points, spin-polarised) on 4 vCPUs (AMD EPYC), summing to 63 s.", "r²SCAN+rVV10 single point (8 atoms, 180 k-points): 9 s on 16 vCPUs (AMD EPYC).", "r²SCAN+rVV10 relaxation, 3 runs (8 atoms): from 7 s (36 k-points, 2 steps) to 18 s (48 k-points, 9 steps) on 16 vCPUs (AMD EPYC), summing to 42 s.", "r²SCAN+rVV10 single point with band energies (8 atoms, 48 k-points, bands at 150 k-points): 15 s on 16 vCPUs (AMD EPYC).", "r²SCAN+rVV10 single point with band energies, 2 runs (8 atoms, 48 k-points): 20 s (bands at 30 k-points) and 24 s (bands at 44 k-points) on 4 vCPUs (AMD EPYC).", "r²SCAN+rVV10+SOC single point with band energies (8 atoms, 36 k-points, bands at 16 k-points): 16 s on 16 vCPUs (AMD EPYC).", "Together these used 30 vCPU-minutes."]}}